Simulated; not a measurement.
{"formula": "SmPO4", "space_group": "P6_422", "property": "effective masses", "method": {"name": "r²SCAN without spin–orbit coupling or phonons, as the bare bands' conductivity masses, averaged over each edge's carriers at 300 K", "program": "Our DFT code and BoltzTraP2 26.3.1"}, "notes": ["A carrier's mass is the harmonic mean over directions.", "The distance to the next band is the least at one k-point, among the states within 0.1 eV of the edge.", "Real 4f levels, which are left out, can lie within the gap, and then take the place of a band edge.", "The remaining notes are on the crystal's structure and ground state.", "A real form can lie above another if it is made at high pressure or temperature. DFT can also misrank two forms, as r²SCAN puts rutile above anatase, and hcp Co above bcc.", "Sm is calculated as trivalent, with its 4f electrons held in the core, so their moment and levels are left out. Its PAW file is pslibrary's, regenerated with an added f projector that was set by agreement with VASP.", "Sm's empty 4f level may really lie below the conduction band, and narrow the gap.", "The gap in r²SCAN is usually too narrow, unless a real 4f level lies inside it."], "caution": "Some of these results are doubtful; see the notes after them.", "structure": {"cell": {"a": 7.033, "c": 6.299}, "sites": [["Sm", "3c", 0.5, 0, 0], ["P", "3d", 0.5, 0, 0.5], ["O", "12k", 0.1382, 0.4454, 0.6832]], "relaxed_in": "r²SCAN", "starting_structure": "a measured one from the Crystallography Open Database"}, "values": {"electron_mass_mₑ": 0.79, "electron_masses_by_direction_mₑ": {"in the ab plane": 0.83, "along c": 0.72}, "electron_density_of_states_mass_mₑ": 0.75, "effective_density_of_conduction_states_at_300_K_per_cm3": 1.6e+19, "conduction_bottom_at": "Γ", "distance_to_the_next_conduction_band_eV": 0.61, "hole_mass_mₑ": 3.8, "hole_masses_by_direction_mₑ": {"in the ab plane": 4.9, "along c": 2.6}, "hole_density_of_states_mass_mₑ": 3.9, "effective_density_of_valence_states_at_300_K_per_cm3": 1.9e+20, "valence_top_at": "Γ", "distance_to_the_next_valence_band_eV": 0.16}, "ground_state": {"method": "r²SCAN", "program": "our DFT code", "energy_above_hull_meV_per_atom": 28, "magnetic_order_without_4f_moments": "none"}, "notes_on_the_results": {"notes": ["The remaining notes are on the crystal's structure and ground state.", "The crystal's relaxation began in space group P3_121 with 18 atoms in the primitive cell, and ended within 0.03 Å of the higher symmetry of space group P6_422.", "The crystal lies 28 meV per atom above another structure of this formula, a measured one (COD 9001651) in space group P2_1/c."], "on_the_method": {"known_error": "We have no test on bands as narrow as its holes', whose masses depend strongly on the functional, and whose real carriers often hop as small polarons."}}, "run_times": {"this_property": ["Our DFT code, r²SCAN single point with band energies, 2 runs (18 atoms, 48 k-points, bands at 31 k-points): 22 to 26 s each on 4 vCPUs (AMD EPYC).", "Our DFT code, r²SCAN single point with band energies, 3 runs (18 atoms, 48 k-points): from 20 s (bands at 124 k-points) to 28 s (bands at 320 k-points) on 16 vCPUs (AMD EPYC), summing to 73 s.", "BoltzTraP2, band interpolation and Boltzmann transport (18 atoms, 7 bands, 162 irreducible k-points): 7 s on 4 vCPUs (AMD EPYC).", "Together these used 23 vCPU-minutes."]}}